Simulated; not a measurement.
{"formula": "Rb3CdZn2F9", "space_group": "P-3m1", "property": "refractive index and optical absorption", "method": {"name": "r²SCAN by independent particles, moved to HSE06's gap, without excitons, local fields, phonons or spin–orbit coupling", "program": "dft", "known_error": "In our tests on 54 crystals with direct gaps over 1.2 eV, it missed the refractive index measured below the gap by 3% on average, while Abbe numbers were about a quarter too high, and absorption near the edge was often only half the measured."}, "notes": ["The onsets rest on HSE06's gap, which is too narrow in such halides, and leave out excitons, which lower a real edge and so take back part of that error. In our tests on five, that gap lay from 1.5 eV under the measured edge of absorption to 0.3 above it.", "Coordinates of k are in the reciprocal axes of the conventional cell.", "The remaining notes are on the crystal's structure and ground state.", "The gap of a halide in r²SCAN is typically 25 to 35% too narrow, by our tests."], "values": {"refractive_index_at_long_wavelengths": 1.51, "electronic_permittivity": 2.28, "refractive_index_at_589_nm": 1.52, "birefringence_at_long_wavelengths": 0.0, "birefringence_at_589_nm": 0.0, "abbe_number": 87, "onset_of_direct_absorption_at_1_per_μm_eV": 7.52, "onset_above_band_gap_eV": 1.65, "onset_of_direct_absorption_at_10_per_μm_eV": 7.85, "direct_absorption_at_589_nm_per_μm": 0, "efficiency_of_an_ideal_solar_cell_0.5_μm_thick_by_direct_absorption_percent": 0.0}, "structure": {"cell": {"a": 5.939, "c": 7.294}, "sites": [["Rb", "1a", 0, 0, 0], ["Rb", "2d", "1/3", "2/3", 0.3316], ["Cd", "1b", 0, 0, 0.5], ["Zn", "2d", "1/3", "2/3", 0.8436], ["F", "3e", 0.5, 0, 0], ["F", "6i", 0.1742, 0.8258, 0.6788]], "relaxed_in": "r²SCAN", "starting_structure": "a calculated one from the Alexandria database"}, "ground_state": {"method": "r²SCAN", "program": "dft", "energy_above_hull_meV_per_atom": 1, "magnetic_order": "none"}, "notes_on_the_results": {"notes": ["Every transition is moved up by 1.60 eV, which makes the least direct gap 6.27 eV, as in HSE06. The band gap in HSE06 is 5.88 eV, and without phonons nothing is absorbed between the two.", "The transition across r²SCAN's least direct gap, at a point near k = (0.06, 0, 0.11), is forbidden or nearly so: its Kane energy 2|p|²/m is under 0.01 eV. The first transition at that point whose mean Kane energy is 1 eV or more lies 1.36 eV higher.", "Direct absorption that is under 1 per μm, but can still matter in a thick piece, begins at the least direct gap of 6.27 eV.", "The polarisations' onsets lie close together: their spread, from where one reaches 1 per μm to where all do, is 0.02 eV.", "Up to 13 eV, the mean ε₂, smoothed by 0.1 eV, has peaks of 1.1 at 8.7 eV, 1.2 at 10.6 eV and 1.2 at 11.7 eV."]}, "run_times": {"this_property": ["HSE06 single point with band energies (15 atoms, 36 k-points, bands at 3 k-points): 32 s on 16 vCPUs (Intel Xeon).", "r²SCAN single point with independent-particle optics (15 atoms, 100 k-points, 115 bands, k·p interpolation between the k-points): 80 s on 4 vCPUs (Intel Xeon).", "r²SCAN single point with independent-particle optics (15 atoms, 100 k-points, 1 k-point for the optics, 30 empty bands): 27 s on 4 vCPUs (Intel Xeon).", "Together these used 16 vCPU-minutes."]}}